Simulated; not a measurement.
{"formula": "Sr3Fe3SbSi2O14", "space_group": "P321", "property": "lattice thermal conductivity", "of": {"temperature_K": 300}, "method": {"name": "the phonons' Boltzmann equation with three-phonon, four-phonon and isotope scattering but none by spins, and wave-like tunnelling between branches, on forces from r²SCAN+U", "program": "The DFT code, phono3py 4.13 and FourPhonon 1.3, with our own scripts for the force constants", "known_error": "In our test of r²SCAN near 300 K on 7 crystals with such strongly damped phonons, it was typically a factor of 1.4 from the measured value, and mostly too low. None of those was a metal or a magnet, or held hydrogen."}, "notes": ["The crystal is taken as perfectly ordered, and any mixing of its elements on one kind of site, as in a solid solution, would usually lower the conductivity, and greatly if their masses differ widely.", "The conductivity is a mean over directions, for the perfect lattice as it is at 0 K, whether or not that survives to this temperature.", "The force constants were fitted to the forces in 62 randomly displaced supercells, with Born charges found by perturbation theory with PBEsol+U, on the crystal as relaxed in that, with a U of 3.5 eV on Fe.", "The strongest bonds set the cubic forces' share, which says little of a loosely held atom.", "The carriers' medians are weighted by the heat that each mode carries, and that of the free path needn't be the product of the other two. These medians follow whichever modes still carry the heat, so more scattering can raise them.", "Branches are counted from the lowest at each wavevector.", "The phonons' mesh has 225 wavevectors, and a listed mode's share of the heat is that of all its equivalent wavevectors together. The modes nearest Γ also stand for the longer waves that the mesh misses, so their shares, and those of the lowest frequencies, depend on the mesh. The four-phonon rates are sampled at random, so the lifetime and share of a mode that is scattered mostly that way can be far off.", "Tunnelling between branches is in the conductivity, and is left out of the shares of the heat and of the medians.", "The grains' walls are taken to scatter every phonon. The values by axis within one grain have the bulk crystal's tunnelling.", "An element's sites are numbered in the order in which the structure lists them.", "The heat capacity and the diffusivity too are the vibrations' alone.", "Wavevectors q are in the reciprocal axes of the conventional cell.", "The values leave out spin–orbit coupling.", "The remaining notes are on the crystal's structure and ground state.", "In our tests on oxides, the gap in r²SCAN with a U missed measured ones by 0.5 eV on average, and was about as often too wide as too narrow.", "r²SCAN+U can choose the wrong magnetic order, or give one to a crystal that really has none."], "caution": "Some of these results are doubtful; see the notes after them.", "values": {"conductivity_W_per_m_K": 1.3, "conductivity_by_axis_W_per_m_K": {"a": 1.1, "b": 1.1, "c": 1.7}, "isotopically_pure_conductivity_W_per_m_K": 1.3, "conductivity_in_100_nm_grains_W_per_m_K": 1.2, "conductivity_by_axis_within_one_100_nm_grain_W_per_m_K": {"a": 1.0, "b": 1.0, "c": 1.6}, "frequency_below_which_heat_is_carried_in_100_nm_grains_cm-1": {"50%": 83, "90%": 346}, "percent_of_heat_by_the_lowest_three_branches_in_100_nm_grains": 37, "lattice_thermal_diffusivity_mm2_per_s": 0.57, "isochoric_heat_capacity_MJ_per_m3_K": 2.25, "heat_carriers": {"median_free_path_nm": 1.9, "median_speed_km_per_s": 1.9, "median_lifetime_ps": 1.1, "percent_of_heat_capacity_that_carries_half_the_heat": 3.4}, "frequency_below_which_heat_is_carried_cm-1": {"50%": 77, "90%": 333}, "percent_of_heat_by_frequency_cm-1": {"0 to 100": 58, "100 to 200": 18, "200 to 300": 11, "300 to 400": 4, "400 to 500": 2, "500 to 600": 2, "over 600": 5}, "percent_of_heat_by_branch": {"1": 14, "2": 20, "3": 6, "4": 11, "5": 2, "6": 2, "7 to 69": 45}, "modes_that_carry_the_most_heat": [{"branch": 2, "at": "q = (1/5, 0, 0)", "equivalent_wavevectors": 6, "frequency_cm-1": 27, "speed_km_per_s": 2.7, "lifetime_ps": 6.2, "percent_of_heat": 4.4}, {"branch": 2, "at": "q = (1/5, 0, 1/9)", "equivalent_wavevectors": 6, "frequency_cm-1": 35, "speed_km_per_s": 3.0, "lifetime_ps": 5.7, "percent_of_heat": 4.0}, {"branch": 4, "at": "q = (0, 1/5, 1/9)", "equivalent_wavevectors": 6, "frequency_cm-1": 66, "speed_km_per_s": 4.7, "lifetime_ps": 2.1, "percent_of_heat": 3.6}, {"branch": 1, "at": "q = (1/5, 0, 0)", "equivalent_wavevectors": 6, "frequency_cm-1": 23, "speed_km_per_s": 2.4, "lifetime_ps": 5.2, "percent_of_heat": 3.0}, {"branch": 2, "at": "q = (0, 0, 1/9)", "equivalent_wavevectors": 2, "frequency_cm-1": 23, "speed_km_per_s": 2.8, "lifetime_ps": 13, "percent_of_heat": 2.6}, {"branch": 3, "at": "q = (0, 0, 1/9)", "equivalent_wavevectors": 2, "frequency_cm-1": 46, "speed_km_per_s": 5.8, "lifetime_ps": 2.8, "percent_of_heat": 2.4}, {"branch": 4, "at": "q = (1/5, 0, 1/9)", "equivalent_wavevectors": 6, "frequency_cm-1": 64, "speed_km_per_s": 4.3, "lifetime_ps": 1.6, "percent_of_heat": 2.4}, {"branch": 2, "at": "q = (0, 1/5, 1/9)", "equivalent_wavevectors": 6, "frequency_cm-1": 34, "speed_km_per_s": 2.5, "lifetime_ps": 4.3, "percent_of_heat": 2.1}], "heat_capacity_weighted_anharmonic_linewidth_percent_of_frequency": 4.4, "cubic_forces_at_classical_thermal_displacements_percent_of_harmonic": 16, "four_phonon_percent_of_heat_carrying_phonons_scattering": 22, "tunnelling_percent_of_conductivity": 44}, "structure": {"cell": {"a": 8.329, "c": 5.166}, "sites": [["Sr", "3e", 0.4324, 0, 0], ["Fe", "3f", 0.7515, 0, 0.5], ["Sb", "1a", 0, 0, 0], ["Si", "2d", "1/3", "2/3", 0.4628], ["O", "2d", "1/3", "2/3", 0.7726], ["O", "6g", 0.0888, 0.2201, 0.7731], ["O", "6g", 0.168, 0.6932, 0.3315]], "relaxed_in": "r²SCAN+U (U = 2.5 eV on Fe)", "starting_structure": "a calculated one from the Materials Cloud three-dimensional crystals database, as copied in the data set Massive Atomic Diversity"}, "ground_state": {"method": "r²SCAN+U", "program": "dft", "energy_above_hull_meV_per_atom": 0, "magnetic_order": "ferrimagnetic", "kind_of_order_is_decided_in_this_method": false}, "notes_on_the_results": {"notes": ["The forces are those of the ferrimagnetic state that was calculated, at 0 K. Its spins then have less symmetry than the crystal, so the fit averages the force constants over their domains, and misses the harmonic forces by 0.4%. Heat that the spins carry is left out, and so is their scattering of phonons. That scattering would lower the lattice's part, above all where the spins are disordered. In our test at 300 K, MnF₂, MnO and MnTe, and NiO and Fe₂O₃ with a U, came out at 0.7 to 1.4 times their measured conductivities, but Cr₂O₃ at 3.4 times.", "The conductivity would be 22% higher without four-phonon scattering, and 1% lower in the relaxation-time approximation.", "Our own correction for the longest sound waves, which phono3py's mesh samples poorly, gives 6% of the conductivity.", "Tunnelling isn't calculated again for the mean values without four-phonon scattering, with one isotope of each element and in grains, but is held at 0.57 W/(m K).", "By the fitted force constants, the lowest optical mode at Γ is 43 cm⁻¹, with 72% of its kinetic energy on O (55% on O3 and 17% on O2) and 23% on Sr; and the lowest mode of the waves that double the cell, at M, is 49 cm⁻¹, moving the atoms mostly along c, with 43% of its kinetic energy on O (39% on O2), 30% on Sb, 15% on Fe and 12% on Sr.", "At 300 K its phonons are strongly damped. Heat then also shifts their frequencies, which is left out, and can change the value by a third or more.", "A separate calculation of its harmonic spectrum, by frozen waves, found no imaginary mode at its own wavevectors.", "The remaining notes are on the crystal's structure and ground state.", "The magnetic order is undecided, since most of the net moment is that of Fe spins, alone or in chains or layers, on which the other spins' couplings largely cancel, and no order was obtained that differs only in that these alternate.", "A non-collinear magnetic order, of which none was calculated, is likely to be lower."]}, "run_times": {"this_property": ["Drawing of randomly displaced supercells: 2 s on 4 vCPUs (Intel Xeon).", "r²SCAN+U single point, 66 runs (spin-polarised): from 15 s (69 atoms, 4 k-points) to 81 s (115 atoms, 2×2×2 k-mesh) on 16 vCPUs (AMD EPYC), summing to 38 min.", "PBEsol+U single point (23 atoms, 36 k-points, spin-polarised): 26 s on 4 vCPUs (AMD EPYC).", "PBEsol+U single point (23 atoms, 120 k-points, spin-polarised): 27 s on 16 vCPUs (AMD EPYC).", "PBEsol+U relaxation (23 atoms, 36 k-points, spin-polarised, 7 steps): 22 s on 16 vCPUs (AMD EPYC).", "PBEsol+U single point with band energies, 3 runs (23 atoms, 120 k-points, spin-polarised): from 35 s (bands at 30 k-points) to 44 s (bands at 58 k-points) on 16 vCPUs (AMD EPYC), summing to 2.0 min.", "PBEsol+U DFPT permittivity and Born charges with their ground state (23 atoms, 48 k-points, 360-point k-mesh for the field's response in a reduced basis, spin-polarised): 10 min on 32 vCPUs (AMD EPYC).", "phono3py and FourPhonon, phonon Boltzmann transport with three-phonon scattering and randomly sampled four-phonon processes, after a fit of force constants to given forces (23 atoms, 225 three-phonon q-points): 3.0 min on 16 vCPUs (Intel Xeon).", "Together these used 17 vCPU-hours."]}}